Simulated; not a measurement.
{"series": "Permittivity and gap: Ruddlesden–Popper Srₙ₊₁HfₙO₃ₙ₊₁, as a (001) film at −2% biaxial strain", "what_changes": "n", "about": "These values are gathered from the members' own records, and the series may have further members that aren't given here. A pair of members is compared in the methods that have both. The methods disagree on it if two put it in opposite orders, each by more than any stated margin, and it's otherwise too close to tell if one is within that margin. Signs are counted likewise. A percentage is null where the mean size is within the margin. Agreement between methods doesn't show that they're right.", "quantities": [{"quantity": "1000 over the static permittivity normal to the film", "methods_and_checks": ["DFT in VASP at 0 K, in small ordered cells, from structures that the learned potential PET-MAD proposed. Each functional has its own relaxations. A ferroelectric cell's permittivity is that of one frozen domain. So a dopant or strain that makes it more polar can lower it here, and yet raise it at room temperature, by bringing the Curie point nearer. No such permittivity has a check against measurements. Of the checks against measurements that bear on such cells, r²SCAN+rVV10 passed 2 and missed 1, as the members' records say."], "members": [{"member": "1", "r²SCAN+rVV10": 72.5, "PBEsol": 69.1, "LDA": 72.3}, {"member": "2", "r²SCAN+rVV10": 60.7, "PBEsol": 56.7, "LDA": 60.0}, {"member": "3", "note": "Its own record lists a doubt.", "r²SCAN+rVV10": 54.4, "PBEsol": 50.4, "LDA": 53.5}, {"member": "∞, the perovskite", "r²SCAN+rVV10": 30.6, "PBEsol": 28.3, "LDA": 30.5}], "agreement": {"margin": 0.6, "all methods": {"on_each_member's_sign": {"agree": 4, "disagree": 0}, "on_each_pair's_order": {"agree": 6, "disagree": 0}}, "PBEsol against r²SCAN+rVV10": {"on_each_member's_sign": {"agree": 4, "disagree": 0}, "on_each_pair's_order": {"agree": 6, "disagree": 0}, "mean_difference": -3.43, "mean_absolute_difference_as_percent_of_the_mean_size": 6.3, "mean_absolute_difference_in_changes_between_members_as_percent_of_their_mean_size": 4.3}, "LDA against r²SCAN+rVV10": {"on_each_member's_sign": {"agree": 4, "disagree": 0}, "on_each_pair's_order": {"agree": 6, "disagree": 0}, "mean_difference": -0.475, "mean_absolute_difference_as_percent_of_the_mean_size": 0.9, "mean_absolute_difference_in_changes_between_members_as_percent_of_their_mean_size": 2.2}}}, {"quantity": "1000 over the mean static permittivity", "methods_and_checks": ["DFT in VASP at 0 K, in small ordered cells, from structures that the learned potential PET-MAD proposed. Each functional has its own relaxations. A ferroelectric cell's permittivity is that of one frozen domain. So a dopant or strain that makes it more polar can lower it here, and yet raise it at room temperature, by bringing the Curie point nearer. No such permittivity has a check against measurements. Of the checks against measurements that bear on such cells, r²SCAN+rVV10 passed 2 and missed 1, as the members' records say."], "members": [{"member": "1", "r²SCAN+rVV10": 42.2, "PBEsol": 42.8, "LDA": 45.5}, {"member": "2", "r²SCAN+rVV10": 39.7, "PBEsol": 37.6, "LDA": 39.1}, {"member": "3", "note": "Its own record lists a doubt.", "r²SCAN+rVV10": 39.2, "PBEsol": 36.4, "LDA": 37.9}, {"member": "∞, the perovskite", "r²SCAN+rVV10": 37.5, "PBEsol": 35.4, "LDA": 37.7}], "agreement": {"margin": 0.5, "all methods": {"on_each_member's_sign": {"agree": 4, "disagree": 0}, "on_each_pair's_order": {"agree": 4, "disagree": 0, "too_close_to_tell": 2}}, "PBEsol against r²SCAN+rVV10": {"on_each_member's_sign": {"agree": 4, "disagree": 0}, "on_each_pair's_order": {"agree": 5, "disagree": 0, "too_close_to_tell": 1}, "mean_difference": -1.6, "mean_absolute_difference_as_percent_of_the_mean_size": 4.8, "mean_absolute_difference_in_changes_between_members_as_percent_of_their_mean_size": 69.9}, "LDA against r²SCAN+rVV10": {"on_each_member's_sign": {"agree": 4, "disagree": 0}, "on_each_pair's_order": {"agree": 4, "disagree": 0, "too_close_to_tell": 2}, "mean_difference": 0.4, "mean_absolute_difference_as_percent_of_the_mean_size": 3.4, "mean_absolute_difference_in_changes_between_members_as_percent_of_their_mean_size": 100.0}}}, {"quantity": "the permittivity between fields of ±1 MV/cm normal to the film", "methods_and_checks": ["DFT in VASP at 0 K, in small ordered cells, from structures that the learned potential PET-MAD proposed. Each functional has its own relaxations. For such cells it has no check against measurements."], "members": [{"member": "1", "r²SCAN+rVV10": 13.8, "PBEsol": 14.5, "LDA": 13.8}, {"member": "2", "r²SCAN+rVV10": 16.5, "PBEsol": 17.7, "LDA": 16.7}, {"member": "3", "note": "Its own record lists a doubt.", "r²SCAN+rVV10": 18.4, "PBEsol": 19.9, "LDA": 18.7}, {"member": "∞, the perovskite", "r²SCAN+rVV10": 32.4, "PBEsol": 35.4, "LDA": 32.8}], "agreement": {"margin": 1.0, "all methods": {"on_each_member's_sign": {"agree": 4, "disagree": 0}, "on_each_pair's_order": {"agree": 6, "disagree": 0}}, "PBEsol against r²SCAN+rVV10": {"on_each_member's_sign": {"agree": 4, "disagree": 0}, "on_each_pair's_order": {"agree": 6, "disagree": 0}, "mean_difference": 1.6, "mean_absolute_difference_as_percent_of_the_mean_size": 7.9, "mean_absolute_difference_in_changes_between_members_as_percent_of_their_mean_size": 12.5}, "LDA against r²SCAN+rVV10": {"on_each_member's_sign": {"agree": 4, "disagree": 0}, "on_each_pair's_order": {"agree": 6, "disagree": 0}, "mean_difference": 0.225, "mean_absolute_difference_as_percent_of_the_mean_size": 1.1, "mean_absolute_difference_in_changes_between_members_as_percent_of_their_mean_size": 2.3}}}, {"quantity": "the gap, in eV", "methods_and_checks": ["DFT in VASP at 0 K, in small ordered cells, from structures that the learned potential PET-MAD proposed. Each functional has its own relaxations, but for the hybrids and any G₀W₀, which are on the r²SCAN+rVV10 structures. Of the checks against measurements that bear on such cells, HSE06 passed 1 and missed none, as the members' records say."], "members": [{"member": "1", "r²SCAN+rVV10": 4.83, "PBEsol": 4.2, "LDA": 4.19, "HSE06": 5.79, "dielectric-dependent hybrid": 6.44}, {"member": "2", "r²SCAN+rVV10": 4.88, "PBEsol": 4.25, "LDA": 4.25, "HSE06": 5.92, "dielectric-dependent hybrid": 6.51}, {"member": "3", "note": "Its own record lists a doubt.", "r²SCAN+rVV10": 4.82, "PBEsol": 4.21, "LDA": 4.16, "HSE06": 5.91, "dielectric-dependent hybrid": 6.48}, {"member": "∞, the perovskite", "r²SCAN+rVV10": 4.8, "PBEsol": 4.19, "LDA": 4.15, "HSE06": 5.89, "dielectric-dependent hybrid": 6.41}], "agreement": {"margin": 0.02, "all methods": {"on_each_member's_sign": {"agree": 4, "disagree": 0}, "on_each_pair's_order": {"agree": 2, "disagree": 2, "too_close_to_tell": 2}}, "PBEsol against r²SCAN+rVV10": {"on_each_member's_sign": {"agree": 4, "disagree": 0}, "on_each_pair's_order": {"agree": 3, "disagree": 0, "too_close_to_tell": 3}, "mean_difference": -0.62, "mean_absolute_difference_as_percent_of_the_mean_size": 12.8, "mean_absolute_difference_in_changes_between_members_as_percent_of_their_mean_size": 32.0}, "LDA against r²SCAN+rVV10": {"on_each_member's_sign": {"agree": 4, "disagree": 0}, "on_each_pair's_order": {"agree": 4, "disagree": 0, "too_close_to_tell": 2}, "mean_difference": -0.645, "mean_absolute_difference_as_percent_of_the_mean_size": 13.3, "mean_absolute_difference_in_changes_between_members_as_percent_of_their_mean_size": 40.0}, "HSE06 against r²SCAN+rVV10": {"on_each_member's_sign": {"agree": 4, "disagree": 0}, "on_each_pair's_order": {"agree": 2, "disagree": 1, "too_close_to_tell": 3}, "mean_difference": 1.04, "mean_absolute_difference_as_percent_of_the_mean_size": 21.6, "mean_absolute_difference_in_changes_between_members_as_percent_of_their_mean_size": 176.0}, "dielectric-dependent hybrid against r²SCAN+rVV10": {"on_each_member's_sign": {"agree": 4, "disagree": 0}, "on_each_pair's_order": {"agree": 4, "disagree": 0, "too_close_to_tell": 2}, "mean_difference": 1.63, "mean_absolute_difference_as_percent_of_the_mean_size": 33.7, "mean_absolute_difference_in_changes_between_members_as_percent_of_their_mean_size": 68.0}}}]}